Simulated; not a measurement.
{"film": "amorphous Ga–Zn oxide (Ga:Zn = 5:1)", "defect": "an oxygen vacancy", "method": "Plane-wave PAW DFT in VASP 6.6.1, with the potentials In_d, Ga_d_GW, Zn, O and H, at 450 eV, in a periodic amorphous cell of about 72 metal atoms, made self-consistent at the one k-point (¼, ¼, ¼). Each run begins with a rough one in PBEsol, which in a charged cell gives a BRMIX warning, as it starts from neutral atoms. Every run is a single point at a structure that r²SCAN relaxed in our DFT code, in a cell that a learned potential had quenched. A defect's structure is a minimum from a search about one site. It needn't be the lowest there, nor its charge the stable one. The cell has one defect for about 100 O, and a uniform background cancels any charge. Its O are matched to the perfect film's by the least movement, which also names any vacant site, and a distance from the defect is from the nearest of that site and its H. r²SCAN and LAK are meta-GGAs, and HSE06 is a screened hybrid. A hyperfine coupling, as ESR or ENDOR sees it, is between the cell's one unpaired electron and a nucleus, with the atoms at rest, scalar relativity and no spin–orbit coupling. It has an isotropic (Fermi contact) part and a dipolar one, and its principal values include both. The core's polarisation is included for O, and left out for the metals. The nuclear g-factors are 5.586 for ¹H, −0.758 for ¹⁷O, 1.231 for ¹¹⁵In, 1.344 for ⁶⁹Ga and 0.350 for ⁶⁷Zn, from PySCF's table. An atom's spin is that within its own sphere, so the atoms' spins add up to less than one, and H's small sphere holds only about 37% of a neutral H atom's. The spread is the share of the atoms over which the spin lies, by the participation ratio of their spins' sizes. The pattern's standard deviation is that in field of all the ESR lines together, resolved splittings included, from the couplings of all the cell's In, Ga and H, taken as those isotopes, over all directions, at a g of 2 and in a much greater field. It isn't one line's width, and where one nucleus gives most of it, ESR may see separate lines. In, Ga and Zn count as bonded to O within 2.65, 2.35 and 2.5 Å, and to H within 2.45, 2.2 and 2.25, and H to O within 1.3.", "film's_making": "The film is modelled by 8 cubic, periodic and stoichiometric cells of 174 atoms, with no surface and no hydrogen of their own. A learned potential cooled each from a melt, at 10 K/ps from 1,900 to 700 K, at no pressure. r²SCAN relaxed the cells to zero pressure, though a cube keeps a shear stress of about 1 GPa, and aged them: it put a vacancy (neutral, and +2) or a proton at each O, or a hydride beside each metal atom, relaxed, undid that and relaxed again, and kept any form that was over 0.04 eV lower with no O–O or metal–metal bond. A wider search can still find lower ones. A sputtered or ALD film isn't made so, and its structure may differ.", "known_errors": "Such a form is almost never the stable one, and many sites have none. Of about 2,100, 99% lay over the mean of the two neighbouring charges in HSE06, and a neutral H atom by 1.7 to 3.2 eV. In eight small radicals in r²SCAN, each element's largest principal values were on average within 3% of those of PySCF with all electrons. In another, whose spin lies in a p orbital of O, r²SCAN's isotropic part there was 50% too large, and HSE06's 4%. At a Zn with spin in its d shell, the core's term that is left out can exceed the isotropic coupling. In six defects' cells in r²SCAN, four k-points moved the largest isotropic coupling by at most 3%, though in three the gap closed, so a larger cell, which wasn't tried, might not hold the electron so. LAK's and HSE06's values are at r²SCAN's structure, and would differ at their own. No second code has repeated a film.", "lab_check": "Against the largest principal values at ten nuclei, of interstitial Zn in ZnSe, H in CaF₂, muonium in MgO and the radicals ZnH, GaO and InO, HSE06's median miss was 5%, with eight within 30%, which passes our bars of 15% and three quarters. r²SCAN's was 5%, and LAK's 6%. But the only Ga and In among them, in GaO and InO, were 46 and 68% too small in HSE06, 30 and 44% in r²SCAN, and 10 and 12% in LAK. We found no measured coupling of a vacancy, or in a film.", "series": "Hyperfine couplings: oxygen vacancies in amorphous Ga–Zn oxide (Ga:Zn = 5:1)", "cell": {"name": "cell 1, site 136", "atoms_with_no_defect": "Ga60 Zn12 O102", "side_Å": 12.77, "film's_density_g/cm³": 5.2}, "charge": "+1", "metals_about_the_vacant_site_in_the_perfect_film": "Ga3", "atoms_within_4_Å_of_the_defect_or_described_below,_by_their_numbers_in_this_cell,_xyz_in_Å": "the vacant site: 0.00 0.00 0.00; Ga 34: -1.20 1.04 -0.10; O 126: -1.31 -0.86 -0.33; Ga 8: 1.78 0.31 -0.78; Ga 20: -0.36 -1.90 0.84; O 134: -0.27 1.77 1.41; O 155: 1.23 -1.80 1.72; O 93: 0.10 0.41 -2.80; O 127: 2.70 0.73 0.88; O 133: 0.55 -2.93 -0.49; O 161: -1.85 -0.54 2.44; O 78: -1.44 2.56 -1.08; Zn 68: -0.92 -2.45 -1.72; Ga 9: 1.65 1.86 1.93; O 97: -2.97 1.12 0.59; O 120: 2.09 1.80 -1.90; Ga 12: -0.82 0.91 3.14; O 89: 3.04 -0.77 -1.51; O 106: 1.03 0.61 3.29; Ga 22: -3.41 -0.48 1.33; O 104: -2.70 0.40 -2.51; O 101: -1.55 -3.09 1.63; Ga 18: -1.33 -0.21 -3.65; Ga 25: 1.54 -1.16 3.46; Ga 10: 4.20 -0.03 1.62", "electrons": "one more than O²⁻, OH⁻, H⁻ and H₂ need", "spin's_spread": {"r²SCAN": 0.027, "LAK": 0.027, "HSE06": 0.024}, "atom_with_the_most_spin_in_its_sphere": {"r²SCAN": "Ga 8", "LAK": "Ga 8", "HSE06": "Ga 8"}, "nuclei,_which_are_any_H_and_the_atoms_with_the_most_spin_or_contact_density": [{"nucleus": "⁶⁹Ga of atom 8", "neighbours": "O at 1.81, 1.90 and 1.94 Å; nearest metal Ga at 3.06 Å", "from_the_defect_Å": 1.97, "in_the_perfect_film": "O at 1.81, 1.86, 1.88 and 1.94 Å; nearest metal Ga at 3.14 Å", "moved_from_there_Å": 0.12, "spin_in_s,_p_and_d": {"r²SCAN": "0.163 0.121 -0.001", "LAK": "0.169 0.121 -0.002", "HSE06": "0.170 0.124 0.002"}, "isotropic_coupling_MHz": {"r²SCAN": 3205, "LAK": 3363, "HSE06": 3292}, "principal_values_MHz": {"r²SCAN": [3131, 3132, 3351], "LAK": [3284, 3285, 3520], "HSE06": [3216, 3216, 3444]}}, {"nucleus": "¹⁷O of atom 126", "neighbours_(and_how_many_O_each_metal_has)": "Ga at 1.84 Å (4 O), Ga at 1.91 Å (4 O), Zn at 2.15 Å (4 O)", "from_the_defect_Å": 1.6, "in_the_perfect_film": "Ga at 1.95 Å (5 O), Zn at 2.10 Å (4 O), Ga at 2.11 Å (5 O), Ga at 2.25 Å (5 O)", "moved_from_there_Å": 1.36, "spin_in_s,_p_and_d": {"r²SCAN": "0.006 0.047 0.000", "LAK": "0.006 0.051 0.000", "HSE06": "0.006 0.044 0.000"}, "isotropic_coupling_MHz": {"r²SCAN": -51.5, "LAK": -51.8, "HSE06": -52.2}, "principal_values_MHz": {"r²SCAN": [-41.7, -42.1, -70.8], "LAK": [-42.0, -42.4, -71.1], "HSE06": [-42.5, -42.9, -71.2]}}, {"nucleus": "¹⁷O of atom 127", "neighbours_(and_how_many_O_each_metal_has)": "Ga at 1.84 Å (4 O), Ga at 1.87 Å (5 O), Ga at 1.94 Å (3 O)", "from_the_defect_Å": 2.93, "in_the_perfect_film": "Ga at 1.84 Å (4 O), Ga at 1.88 Å (5 O), Ga at 1.94 Å (4 O)", "moved_from_there_Å": 0.11, "spin_in_s,_p_and_d": {"r²SCAN": "0.009 0.041 0.000", "LAK": "0.009 0.045 0.000", "HSE06": "0.009 0.041 0.000"}, "isotropic_coupling_MHz": {"r²SCAN": -82, "LAK": -82, "HSE06": -83}, "principal_values_MHz": {"r²SCAN": [-73, -73, -99], "LAK": [-73, -73, -99], "HSE06": [-74, -75, -100]}}, {"nucleus": "⁶⁹Ga of atom 34", "neighbours": "O at 1.82, 1.90, 1.91 and 1.92 Å; nearest metal Ga at 3.04 Å", "from_the_defect_Å": 1.59, "in_the_perfect_film": "O at 1.78, 1.83, 1.84 and 1.90 Å; nearest metal Ga at 3.04 Å", "moved_from_there_Å": 0.46, "spin_in_s,_p_and_d": {"r²SCAN": "0.007 0.008 0.006", "LAK": "0.005 0.006 0.007", "HSE06": "0.007 0.009 0.007"}, "isotropic_coupling_MHz": {"r²SCAN": 129, "LAK": 99, "HSE06": 121}, "principal_values_MHz": {"r²SCAN": [118, 120, 149], "LAK": [87, 89, 120], "HSE06": [110, 112, 142]}}, {"nucleus": "⁶⁹Ga of atom 10", "neighbours": "O at 1.84, 1.85, 1.85 and 1.96 Å; nearest metal Ga at 3.04 Å", "from_the_defect_Å": 4.51, "in_the_perfect_film": "O at 1.82, 1.84, 1.85 and 1.97 Å; nearest metal Ga at 3.10 Å", "moved_from_there_Å": 0.1, "spin_in_s,_p_and_d": {"r²SCAN": "0.006 0.003 0.001", "LAK": "0.005 0.003 0.001", "HSE06": "0.005 0.004 0.001"}, "isotropic_coupling_MHz": {"r²SCAN": 121, "LAK": 108, "HSE06": 105}, "principal_values_MHz": {"r²SCAN": [118, 118, 127], "LAK": [105, 105, 114], "HSE06": [102, 103, 111]}}, {"nucleus": "⁶⁹Ga of atom 18", "neighbours": "O at 1.78, 1.85, 1.85 and 1.88 Å; nearest metal Zn at 2.99 Å", "from_the_defect_Å": 3.89, "in_the_perfect_film": "O at 1.77, 1.84, 1.86 and 1.87 Å; nearest metal Zn at 2.96 Å", "moved_from_there_Å": 0.04, "spin_in_s,_p_and_d": {"r²SCAN": "0.003 0.002 0.001", "LAK": "0.002 0.002 0.001", "HSE06": "0.002 0.002 0.001"}, "isotropic_coupling_MHz": {"r²SCAN": 50.3, "LAK": 46.8, "HSE06": 43.6}, "principal_values_MHz": {"r²SCAN": [48.6, 49.2, 53.1], "LAK": [44.9, 45.4, 49.9], "HSE06": [42.0, 42.6, 46.3]}}], "ESR_pattern's_standard_deviation_mT": {"whole": {"r²SCAN": 128.3, "LAK": 134.6, "HSE06": 131.7}, "without_the_nucleus_that_adds_most": {"r²SCAN": 7.7, "LAK": 6.5, "HSE06": 6.9}}, "run_times": ["r²SCAN single point with spin, and hyperfine couplings, in VASP (173 atoms): 1,531 s on 16 vCPUs (AMD EPYC).", "LAK single point with spin, and hyperfine couplings, in VASP (173 atoms): 1,943 s on 16 vCPUs (AMD EPYC).", "HSE06 single point with spin, and hyperfine couplings, in VASP (173 atoms): 4,112 s on 32 vCPUs (AMD EPYC)."]}